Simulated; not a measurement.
{"film": "amorphous In–Ga–Zn oxide (In:Ga:Zn = 3:2:1)", "defect": "one H in an oxygen vacancy", "method": "Plane-wave PAW DFT in VASP 6.6.1, with the potentials In_d, Ga_d_GW, Zn, O and H, at 450 eV, in a periodic amorphous cell of about 72 metal atoms, made self-consistent at the one k-point (¼, ¼, ¼). Each run begins with a rough one in PBEsol, which in a charged cell gives a BRMIX warning, as it starts from neutral atoms. Every run is a single point at a structure that r²SCAN relaxed in our DFT code, in a cell that a learned potential had quenched. A defect's structure is a minimum from a search about one site. It needn't be the lowest there, nor its charge the stable one. The cell has one defect for about 100 O, and a uniform background cancels any charge. Its O are matched to the perfect film's by the least movement, which also names any vacant site, and a distance from the defect is from the nearest of that site and its H. r²SCAN and LAK are meta-GGAs, and HSE06 is a screened hybrid. A quadrupole coupling, as NMR sees it, is C_Q = eQV_zz/h, where V_zz is the largest principal value in size of the electric field gradient at the nucleus, with the atoms at rest and no spin. η is that tensor's asymmetry, from 0 to 1, and near 1 the sign of C_Q means little. Q is 2.85783 for ²H, −25.58 for ¹⁷O, 772 for ¹¹⁵In, 107 for ⁷¹Ga and 122 for ⁶⁷Zn, in mb (Pyykkö, Mol. Phys. 116, 1328, 2018), the last good to 8%. The cores are frozen, so their polarisation is left out. The atoms described are any H, any hydroxyl's O, the nearest metal to any H on metal and, where electrons are trapped, the nearby metal or pair of metals whose spheres gain most s electrons in r²SCAN. Beside an H, those must also match the metals that hold the electrons in our DFT code. If that leaves no O or no metal, the most changed one is added, which is that within 4 Å whose 1s level the defect moves most, up or down. In, Ga and Zn count as bonded to O within 2.65, 2.35 and 2.5 Å, and to H within 2.45, 2.2 and 2.25, and H to O within 1.3.", "film's_making": "The film is modelled by 8 cubic, periodic and stoichiometric cells of 174 atoms, with no surface and no hydrogen of their own. A learned potential cooled each from a melt, at 10 K/ps from 1,900 to 700 K, at no pressure. r²SCAN relaxed the cells to zero pressure, though a cube keeps a shear stress of about 1 GPa, and aged them: it put a vacancy (neutral, and +2) or a proton at each O, or a hydride beside each metal atom, relaxed, undid that and relaxed again, and kept any form that was over 0.04 eV lower with no O–O or metal–metal bond. A wider search can still find lower ones. A sputtered or ALD film isn't made so, and its structure may differ.", "known_errors": "Against PySCF's r²SCAN with all electrons in 11 small molecules, the gradients at In, Ga and Zn were on average 10 to 12% too small with the usual potentials, and 2 to 4% with semicore ones, which free the next s and p shells. With either they were about 4% too small at O, and 3% too large at H. In four cells of amorphous InGaZnO₄, semicore potentials raised In's by 10%, Ga's by 9% and Zn's by 4%. No value here is corrected for that. In five defects' cells with the usual potentials, a cutoff of 600 eV or four k-points moved an element's in r²SCAN by under 1% on average. No larger cell was tried, and no second code has repeated a film.", "lab_check": "Against seven measured couplings of Zn, Ga and O in crystalline oxides and hydroxides, r²SCAN's median miss was 20%, which misses our bar of 15%, LAK's 20% and HSE06's 18%. r²SCAN's were 20 to 26% too small at three Ga, 43% at the one Zn, and up to 17% too large at three O. With semicore potentials, which we tried afterwards, its median miss was 18%. We found none at In or H, or in a film.", "series": "Quadrupole couplings: single H atoms in oxygen vacancies in amorphous In–Ga–Zn oxide (In:Ga:Zn = 3:2:1)", "cell": {"name": "cell 1, site 157", "atoms_with_no_defect": "In36 Ga24 Zn12 O102", "side_Å": 13.07, "film's_density_g/cm³": 6.15}, "charge": "+1", "hydrogen_is": "H on metal", "metals_about_the_vacant_site_in_the_perfect_film": "In2GaZn", "atoms_within_4_Å_of_the_defect_or_described_below,_by_their_numbers_in_this_cell,_xyz_in_Å": "the vacant site: 0.30 -0.22 0.13; H 173: 0.00 0.00 0.00; Ga 48: -1.38 0.65 0.47; Zn 70: 1.33 0.26 -2.07; In 17: 0.21 -2.83 0.85; O 153: -1.71 2.16 -0.55; O 133: 2.60 1.21 -0.85; O 73: -1.68 0.53 2.30; O 85: -1.27 -0.85 -2.47; O 137: -3.04 -0.13 0.03; O 110: 2.06 -2.29 1.57; O 151: 1.54 0.85 2.73; In 7: 2.63 1.54 1.18; O 77: -1.77 -2.57 0.48; O 99: -0.28 -2.00 2.79; O 127: 0.27 1.51 -3.01; O 118: 1.58 -1.51 -2.76; In 19: -2.65 -1.80 -1.26; Zn 68: -0.47 2.89 -1.82; In 12: 1.59 -1.08 3.46; O 79: -0.20 -3.43 -1.72; Ga 47: -0.10 -2.20 -3.10", "nuclei": [{"nucleus": "²H of atom 173", "is": "an H on metal", "neighbours_(and_how_many_O_each_metal_has)": "Ga at 1.60 Å (3 O); nearest O at 2.81 and 2.89 Å", "C_Q_MHz": {"r²SCAN": 0.066, "LAK": 0.069, "HSE06": 0.068}, "η": {"r²SCAN": 0.08, "LAK": 0.08, "HSE06": 0.08}}, {"nucleus": "¹⁷O of atom 133", "is": "the most changed O within 4 Å", "neighbours_(and_how_many_O_each_metal_has)": "Ga at 1.95 Å (4 O), Ga at 1.98 Å (4 O), Zn at 2.00 Å (4 O), In at 2.06 Å (4 O)", "from_the_defect_Å": 2.88, "in_the_perfect_film": "Ga at 1.91 Å (4 O), Ga at 1.93 Å (4 O), In at 2.06 Å (5 O), Zn at 2.12 Å (4 O)", "moved_from_there_Å": 0.05, "in_the_perfect_film_in_r²SCAN": {"C_Q_MHz": 2.53, "η": 0.42}, "C_Q_MHz": {"r²SCAN": 0.93, "LAK": 0.92, "HSE06": 1.0}, "η": {"r²SCAN": 0.34, "LAK": 0.17, "HSE06": 0.51}}, {"nucleus": "⁷¹Ga of atom 48", "is": "the nearest metal to an H on metal", "neighbours": "O at 1.85, 1.85 and 1.89 Å; H at 1.60 Å; nearest metal Ga at 3.03 Å", "from_the_defect_Å": 1.6, "in_the_perfect_film": "O at 1.84, 1.85, 1.88 and 1.89 Å; nearest metal Ga at 3.03 Å", "moved_from_there_Å": 0.07, "in_the_perfect_film_in_r²SCAN": {"C_Q_MHz": 19.6, "η": 0.34}, "C_Q_MHz": {"r²SCAN": 22.3, "LAK": 22.2, "HSE06": 23.0}, "η": {"r²SCAN": 0.23, "LAK": 0.21, "HSE06": 0.21}}], "other_atoms_within_4_Å": {"columns": "the atom (and its neighbours), its distance from the defect in Å, C_Q in MHz in the perfect film in r²SCAN, the same here in r²SCAN, LAK and HSE06, and η here in r²SCAN", "rows": ["Zn 70 (4 O) 2.47 19.5 34.0 34.6 34.4 0.46", "In 17 (4 O, was 5 O) 2.71 -384 -385 -379 -412 0.25", "O 153 (InGaZn) 2.81 5.82 5.72 5.30 5.99 0.44", "O 73 (In2Ga) 2.89 5.20 5.08 4.77 5.28 0.60", "O 85 (In2Ga) 2.91 4.58 5.13 4.84 5.33 0.20", "O 137 (InGa2) 3.04 -4.00 3.94 -3.79 4.14 1.00", "O 110 (In2Ga) 3.07 5.11 5.33 5.03 5.54 0.63", "O 151 (In3) 3.08 5.28 5.17 4.76 5.43 0.09", "In 7 (4 O, was 5 O) 3.11 -340 200 195 211 0.93", "O 77 (In3) 3.15 5.10 5.50 5.13 5.77 0.12", "O 99 (In4) 3.25 -2.10 2.39 2.26 2.47 0.72", "O 127 (In2Zn2) 3.37 1.60 1.95 1.85 2.00 0.36", "O 118 (Ga2Zn) 3.42 3.70 3.14 2.93 3.26 0.24", "In 19 (5 O) 3.44 176 160 160 169 0.38", "Zn 68 (4 O) 3.45 33.0 33.7 34.3 34.2 0.36", "In 12 (6 O) 3.67 205 199 197 208 0.52", "O 79 (Ga2) 3.73 4.89 5.49 5.20 5.66 0.11", "Ga 47 (4 O) 3.80 -15.9 -14.5 -14.6 -15.2 0.47"]}, "run_times": ["r²SCAN ground state, with core levels and field gradients, in VASP, 2 runs (174 atoms): 449 to 734 s each on 16 vCPUs (AMD EPYC).", "LAK ground state, with core levels and field gradients, in VASP (174 atoms): 1,108 s on 16 vCPUs (AMD EPYC).", "HSE06 ground state, with core levels and field gradients, in VASP (174 atoms): 3,513 s on 16 vCPUs (AMD EPYC)."]}